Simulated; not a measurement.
{"formula": "Mn3Al10", "space_group": "P6_3/mmc", "property": "magnetocrystalline anisotropy and orbital moments", "method": {"name": "r²SCAN with spin–orbit coupling, in the projected form, by second variation, summed by tetrahedra, without the spins' canting", "program": "dft", "known_error": "On 20 ferromagnetic metals in our tests, given their measured structures and orders, it had the measured easy direction for 16 and the anisotropy constant within a factor of two for 10, but another order can reverse its sign. r²SCAN has no unique form for spins that can tilt. On 60 random magnets with small cells, in the DFT code but with smearing, older PAW data and coarser k-meshes, the spin–orbit part in its multicollinear form, which we trust less, differed from the projected form's by a median of 21%, and had the other sign for 6."}, "notes": ["The anisotropy is for 0 K, and includes the dipolar energy. We haven't tested the orbital moments against measurements.", "An element's sites are numbered as they come in the structure.", "The remaining notes are on the crystal's structure and ground state.", "r²SCAN can give a metal moments that are too large, or that the real one lacks, and can choose the wrong order."], "structure": {"cell": {"a": 7.517, "c": 7.863}, "sites": [["Mn", "6h", 0.1173, 0.2346, 0.25], ["Al", "2a", 0, 0, 0], ["Al", "6h", 0.4574, 0.9148, 0.25], ["Al", "12k", 0.2041, 0.4082, 0.5632]], "relaxed_in": "r²SCAN", "starting_structure": "a calculated one from the Materials Project"}, "values": {"anisotropy_constant_MJ_per_m3": 0.0029, "anisotropy_energy_meV_per_magnetic_atom": 0.0011, "easy_axis": "c", "direction_is_clear_of_the_k_point_error": false, "orbital_moments_μB": {"spins along c": {"Mn": 0.018}, "spins along a": {"Mn": 0.018}}}, "ground_state": {"method": "r²SCAN", "program": "dft", "energy_above_hull_meV_per_atom": 0, "magnetic_order": "antiferromagnetic"}, "notes_on_the_results": {"notes": ["In the calculated order, spins are parallel out to 2.65 Å, and opposed in all of the Mn–Mn pairs at 4.22 Å and in none at 4.87 Å. The real crystal's pattern can be another.", "Spin–orbit coupling is added to the collinear state by second variation. In r²SCAN the spin moments within atomic spheres are Mn ±2.34, Al2 ±0.04 μB.", "The easy axis comes out as c. Spins at right angles to it, along a, cost 0.0011 meV per magnetic atom more, so K = 0.0029 MJ/m³, to within about 0.0147 from the k-points and how they are summed. K is too near its error, so which direction is easier isn't settled.", "In meV per magnetic atom, the energy along a less that along c is made of +0.044 from spin–orbit coupling in second variation with smearing, +0.002 from removing the smearing and −0.046 from the dipolar fields between the atoms (without a sample's shape). Half the change in each element's spin–orbit energy is Mn +0.046, Al −0.002. That splits what two elements cause together equally between them, and would add up to the first part if second order were exact.", "Orbital moments are means over a site's atoms, projected on orthogonalised (Löwdin) atomic orbitals, in second variation, and positive where parallel to the atom's spin.", "The dipolar part is summed over the spin density of the run without spin–orbit coupling. It leaves out each atom's field on itself, taking an atom to be all the points that lie nearest to it.", "In its projected form, r²SCAN sees the spin density only along the direction that is being tested, so a tilt of the spins away from that direction has no exchange field. Symmetry lets the spins cant when they lie along some of these directions. The projected form leaves out the energy of that canting, which can exceed the whole anisotropy, and reverse its sign.", "The finest k-mesh has 1,000 points. The directions' energies are summed on it by tetrahedra, which have no smearing but converge more slowly with the k-mesh. The density, the spin and orbital moments and the elements' shares have a Gaussian smearing of 0.1 eV. The PAW data and the cutoff, of 528 eV, are the defaults of the DFT code."]}, "run_times": {"this_property": ["r²SCAN single point (26 atoms, 5×5×5 k-mesh, spin-polarised): 63 s on 4 vCPUs (Intel Xeon).", "NumPy and SciPy, dipolar sum over the spin density: 41 s on 4 vCPUs (Intel Xeon).", "r²SCAN single point with force-theorem magnetic anisotropy, continued from the converged state (26 atoms, 5×5×5 k-mesh, 10×10×10 k-mesh for the non-self-consistent bands, spin-polarised): 9.5 min on 4 vCPUs (Intel Xeon).", "Together these used 45 vCPU-minutes."]}}